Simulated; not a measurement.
{"formula": "Ag2TeS3", "space_group": "Cc", "property": "Raman spectrum", "method": {"name": "harmonic modes at Γ, from force constants, Born charges and Raman tensors by perturbation theory in r²SCAN, with Placzek's formula for a powder's areas at 532 nm and 300 K, off resonance", "program": "The DFT code, with our own scripts for the modes, their symmetries and their areas", "known_error": "In our tests on 40 insulators, half of 110 measured Raman lines were met within 1.4%, and nine in ten within 7%; the line of largest area was the one that is measured strongest in 8 of 10 crystals (whose spectra we took from memory), and no efficiency was set against a measured one."}, "notes": ["Strongest means of largest area. Widths aren't calculated, and a narrow line may stand taller.", "Only a few kinds of bond are examined in naming a mode's motion, so it may also stretch others.", "Polar modes are given at their transverse frequencies, with only the Raman area that is scattered within about 15 cm⁻¹ of those. Their longitudinal and oblique waves scatter at other frequencies, and are left out of the lines, the total and the shares.", "The values leave out spin–orbit coupling.", "The remaining notes are on the crystal's structure and ground state.", "r²SCAN puts Cu's and Ag's filled d levels too high, so such a compound's gap is typically 0.6 to 1.1 eV too narrow, and can close."], "caution": "Some of these results are doubtful; see the notes after them.", "structure": {"cell": {"a": 6.832, "b": 11.562, "c": 7.987, "beta": 115.79}, "sites": [["Ag", "4a", 0, 0.0499, 0], ["Ag", "4a", 0.004, 0.2808, 0.455], ["Te", "4a", 0.0149, 0.3954, 0.9857], ["S", "4a", 0.2308, 0.2287, 0.1007], ["S", "4a", 0.2598, 0.4601, 0.6801], ["S", "4a", 0.281, 0.128, 0.6375]], "relaxed_in": "r²SCAN", "starting_structure": "a measured one from the Crystallography Open Database"}, "values": {"lines_allowed_by_symmetry": 33, "strongest_line_cm-1": 353, "strongest_line_percent_of_area": 39, "strongest_line_efficiency_1e-9_per_cm_per_sr": 15000, "total_efficiency_1e-9_per_cm_per_sr": 39000, "lines": [{"frequency_cm-1": 32, "symmetry": "A′", "area_percent_of_strongest": null, "kinetic_energy_and_motion": "Ag 84%"}, {"frequency_cm-1": 33, "symmetry": "A″", "area_percent_of_strongest": null, "kinetic_energy_and_motion": "Ag 75%"}, {"frequency_cm-1": 36, "symmetry": "A″", "area_percent_of_strongest": null, "kinetic_energy_and_motion": "Ag 91%"}, {"frequency_cm-1": 41, "symmetry": "A′", "area_percent_of_strongest": null, "kinetic_energy_and_motion": "Ag 88%"}, {"frequency_cm-1": 45, "symmetry": "A″", "area_percent_of_strongest": null, "kinetic_energy_and_motion": "Ag 83%"}, {"frequency_cm-1": 46, "symmetry": "A′", "area_percent_of_strongest": null, "kinetic_energy_and_motion": "Ag 93%"}, {"frequency_cm-1": 53, "symmetry": "A′", "area_percent_of_strongest": 5, "kinetic_energy_and_motion": "Ag 76%, S 17%"}, {"frequency_cm-1": 57, "symmetry": "A″", "area_percent_of_strongest": "<1", "kinetic_energy_and_motion": "Ag 83%"}, {"frequency_cm-1": 61, "symmetry": "A″", "area_percent_of_strongest": "<1", "kinetic_energy_and_motion": "Ag 58%, Te 33%"}, {"frequency_cm-1": 72, "symmetry": "A″", "area_percent_of_strongest": "<1", "kinetic_energy_and_motion": "Ag 45%, Te 39%, S 16%"}, {"frequency_cm-1": 79, "symmetry": "A′", "area_percent_of_strongest": 7, "kinetic_energy_and_motion": "Te 54%, Ag 28%, S 18%"}, {"frequency_cm-1": 87, "symmetry": "A′", "area_percent_of_strongest": 6, "kinetic_energy_and_motion": "Ag 48%, Te 40%"}, {"frequency_cm-1": 99, "symmetry": "A″", "area_percent_of_strongest": 2, "kinetic_energy_and_motion": "Te 42%, Ag 41%, S 17%"}, {"frequency_cm-1": 101, "symmetry": "A′", "area_percent_of_strongest": 4, "kinetic_energy_and_motion": "Te 43%, Ag 40%, S 18%"}, {"frequency_cm-1": 114, "symmetry": "A″", "area_percent_of_strongest": 5, "kinetic_energy_and_motion": "Te 55%, S 26%, Ag 19%"}, {"frequency_cm-1": 146, "symmetry": "A′", "area_percent_of_strongest": 9, "kinetic_energy_and_motion": "S 85%; stretches Ag–S"}, {"frequency_cm-1": 150, "symmetry": "A″", "area_percent_of_strongest": 3, "kinetic_energy_and_motion": "S 74%, Ag 20%; stretches Ag–S"}, {"frequency_cm-1": 166, "symmetry": "A′", "area_percent_of_strongest": 9, "kinetic_energy_and_motion": "S 86%; stretches Ag–S"}, {"frequency_cm-1": 181, "symmetry": "A″", "area_percent_of_strongest": 3, "kinetic_energy_and_motion": "S 87%; stretches Ag–S"}, {"frequency_cm-1": 188, "symmetry": "A′", "area_percent_of_strongest": 6, "kinetic_energy_and_motion": "S 91%; stretches Ag–S"}, {"frequency_cm-1": 190, "symmetry": "A″", "area_percent_of_strongest": 2, "kinetic_energy_and_motion": "S 89%; stretches Ag–S"}, {"frequency_cm-1": 197, "symmetry": "A′", "area_percent_of_strongest": 4, "kinetic_energy_and_motion": "S 87%; stretches Ag–S"}, {"frequency_cm-1": 211, "symmetry": "A″", "area_percent_of_strongest": 9, "kinetic_energy_and_motion": "S 85%; stretches Ag–S"}, {"frequency_cm-1": 223, "symmetry": "A′", "area_percent_of_strongest": 10, "kinetic_energy_and_motion": "S 85%; stretches Ag–S"}, {"frequency_cm-1": 232, "symmetry": "A″", "area_percent_of_strongest": 5, "kinetic_energy_and_motion": "S 91%; stretches Ag–S"}, {"frequency_cm-1": 234, "symmetry": "A′", "area_percent_of_strongest": 9, "kinetic_energy_and_motion": "S 87%; stretches Ag–S"}, {"frequency_cm-1": 242, "symmetry": "A″", "area_percent_of_strongest": 2, "kinetic_energy_and_motion": "S 98%; stretches Ag–S"}, {"frequency_cm-1": 304, "symmetry": "A′", "area_percent_of_strongest": 9, "kinetic_energy_and_motion": "S 81%, Te 19%; stretches Te–S"}, {"frequency_cm-1": 310, "symmetry": "A″", "area_percent_of_strongest": 9, "kinetic_energy_and_motion": "S 83%, Te 17%; stretches Te–S"}, {"frequency_cm-1": 318, "symmetry": "A″", "area_percent_of_strongest": 11, "kinetic_energy_and_motion": "S 83%, Te 16%; stretches Te–S"}, {"frequency_cm-1": 319, "symmetry": "A′", "area_percent_of_strongest": 26, "kinetic_energy_and_motion": "S 83%, Te 17%; stretches Te–S"}, {"frequency_cm-1": 353, "symmetry": "A′", "area_percent_of_strongest": 100, "kinetic_energy_and_motion": "S 88%; stretches Te–S"}, {"frequency_cm-1": 364, "symmetry": "A″", "area_percent_of_strongest": 2, "kinetic_energy_and_motion": "S 87%; stretches Te–S"}], "optical_modes_by_where_symmetry_allows_them": {"Raman and infrared": "16A′ + 17A″"}, "mean_electronic_permittivity": 7.87}, "ground_state": {"method": "r²SCAN", "program": "dft", "energy_above_hull_meV_per_atom": 0, "magnetic_order": "none"}, "notes_on_the_results": {"notes": ["Its lines under 50 cm⁻¹ aren't counted among the strongest, in the shares or in the efficiencies. They lie close to the laser's own line, and their areas go nearly as the inverse square of an unsure frequency. As calculated, and in percent of the strongest line above 50 cm⁻¹, those areas are 4 at 32, 3 at 33, 1 at 36, 6 at 41, 3 at 45 and 8 at 46 cm⁻¹.", "In the vibration at 353 cm⁻¹, with the largest move of an atom taken as 0.1 Å, the first-order changes of length include +0.04 to +0.12 Å for Te–S (2.36 to 2.40 Å long, and changing most at 2.36) and −0.04 to 0.00 Å for Ag–S (2.51 to 2.80 Å long, and changing most at 2.51).", "For the three strongest lines above 50 cm⁻¹, the sites with at least 15% of the kinetic energy are: S1 (63%) and S3 (18%) in the A′ line at 353 cm⁻¹; S2 (49%), Te (17%), S1 (17%) and S3 (17%) in the A′ line at 319 cm⁻¹; S3 (51%), S1 (22%) and Te (16%) in the A″ line at 318 cm⁻¹. An element's sites are numbered in the structure's order.", "With a least direct gap of only 1.58 eV in r²SCAN, the Raman strengths are rough, and in our test a gap of 1.2 eV gave ZnO the wrong strongest line. They grow fast as a gap narrows, so any error in the gap shows in them, and a laser of 2.33 eV that is near the real gap, or above it, gives other strengths, by resonance.", "A separate calculation of its harmonic spectrum, by frozen waves, found no imaginary mode at its own wavevectors."]}, "run_times": {"this_property": ["r²SCAN DFPT Γ-point phonons, permittivity and Born charges with their ground state (12 atoms, 63 k-points, further k-points of its own for the field's response): 84 s on 16 vCPUs (AMD EPYC).", "r²SCAN DFPT Raman tensors and χ⁽²⁾ with their ground state (12 atoms, 48 k-points, 180-point k-mesh for the density and further k-points of its own for the field's response): 4.9 min on 16 vCPUs (AMD EPYC).", "Together these used 1.7 vCPU-hours."]}}